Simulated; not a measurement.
{"formula": "Ta2O5", "space_group": "Cm", "property": "point defect", "of": {"defect": "W on Ta's site", "site": ["Ta", "2a", 0.4796, 0, 0.4523]}, "method": {"name": "r²SCAN supercell at one k-point, searched from several starting structures in PBEsol, relaxed in VASP, given its energies by single points in our DFT code, corrected for its size, and set against HSE06's band edges", "program": "VASP 6.6.1 for the supercells' structures, with our DFT code for their energies, our DFT code for the band edges and the permittivity, our DFT code for the search for higher spins, and pydefect 0.10.1 for the correction", "known_error": "Twenty donors' levels were 0.15 eV from measured ones on average, but the seven deeper than 0.1 eV were 0.4 off and the worst 1.4; formation energies were 0.5 eV off for Schottky and Frenkel pairs, nearly all in halides, and a like calculation of neutral oxygen vacancies was 0.8 eV off. All those tests but the oxygen vacancies' had VASP's energies for the supercells, and not our DFT code's. For those energies the cells weren't relaxed again in our DFT code, which would usually change the energies only slightly. A capture's relaxation and emission peak are more sensitive to that."}, "notes": ["Where W has a partly filled d or f shell, its levels are less sure, since r²SCAN misplaces such a shell.", "Spin–orbit coupling is left out, though it is strong in the 5d shell of W, so any level or spin that involves that shell is less sure.", "The remaining notes are on the crystal's structure and ground state.", "In a wide-gap oxide of Ti, V, Nb, Ta, Mo or W, the gap in r²SCAN is typically 0 to 15% below the measured edge of absorption, by our tests."], "caution": "The crystal's structure or ground state is in some doubt; see the notes after the results.", "structure": {"cell": {"a": 12.646, "b": 6.989, "c": 7.149, "beta": 121.84}, "sites": [["Ta", "2a", 0, 0, 0], ["Ta", "2a", 0.0483, 0, 0.5536], ["Ta", "2a", 0.4796, 0, 0.4523], ["Ta", "2a", 0.5438, 0, 0.0457], ["Ta", "4b", 0.2739, 0.2641, 0.0405], ["O", "2a", 0.0739, 0, 0.3191], ["O", "2a", 0.3158, 0, 0.161], ["O", "2a", 0.5091, 0, 0.7393], ["O", "2a", 0.5946, 0, 0.3662], ["O", "2a", 0.7285, 0, 0.1449], ["O", "2a", 0.8262, 0, 0.9457], ["O", "2a", 0.9562, 0, 0.7042], ["O", "4b", 0.1249, 0.208, 0.0603], ["O", "4b", 0.165, 0.1949, 0.737], ["O", "4b", 0.4238, 0.2005, 0.9943], ["O", "4b", 0.4255, 0.269, 0.3751]], "relaxed_in": "r²SCAN", "starting_structure": "a calculated one from the Materials Project"}, "values": {"host_band_gap_eV": 4.64, "stable_charges": [1, 0, -1], "transition_levels": [{"charges": "+1/0", "above_valence_band_eV": 3.74, "below_conduction_band_eV": 0.9}, {"charges": "0/-1", "above_valence_band_eV": 4.22, "below_conduction_band_eV": 0.42}], "formation_energy_with_fermi_level_at_valence_band_top_eV": {"+1": -0.03, "0": 3.71, "-1": 7.92}, "formation_energy_with_fermi_level_in_mid_gap_eV": 2.29, "growth_for_these_energies": {"favours_the_defect": "most", "chemical_potentials_from_elements_at_0_K_eV": {"W": -3.82, "Ta": -3.83}, "in_equilibrium_with": ["solid Ta₁₂O₂₉ (structure by analogy)", "solid Ta₁₂WO₃₃ (structure by analogy)"]}, "unpaired_electrons": {"+1": 0, "0": 1, "-1": null}, "capture_of_a_carrier": {"charge_before": 0, "captures": "hole", "zero_phonon_line_eV": 3.74, "relaxation_energy_eV": null, "mean_phonon_energy_meV": null, "huang_rhys_factor": null, "classical_barrier_to_nonradiative_capture_eV": null, "emission_peak_if_radiative_eV": null, "emission_width_at_300_K_eV": null}}, "ground_state": {"method": "r²SCAN", "program": "our DFT code", "energy_above_hull_meV_per_atom": 56, "magnetic_order": "none"}, "notes_on_the_results": {"notes": ["Charges from +1 to −1 were calculated, in a supercell of 84 atoms whose images lie 10.0 Å apart. There, at one mean-value k-point, away from Γ, VASP relaxed twelve defect structures with PBEsol, and then, with r²SCAN, the best at each charge that the defect held. A relaxation stops, often at its first step in the second functional, once it is predicted to gain under 4 meV more in the first or 8 meV in the second, and that gain is counted. One that runs out of steps may have up to 50 meV left. The size correction (after Kumagai and Oba) uses a static permittivity of 22 to 33 by axis. Of three sites it is on the one that is lowest at a charge of +1, by 0.15 and 0.23 eV in PBEsol. Its other charges were started only there, and on another site its levels may differ. Of the five sites that Ta has, only three were calculated.", "Aligned by the mean electrostatic potential, HSE06's valence-band top lies 0.70 eV below r²SCAN's, and its conduction-band bottom 0.36 eV above r²SCAN's, whose gap is 3.57 eV with the supercell's settings. These values leave out spin–orbit coupling, which narrows the ground state's gap by 0.04 eV. Unless it is said below, a deep level stays put while those edges move, so its depth changes by that edge's shift.", "The formation energies and levels are from single points in our DFT code with r²SCAN, at the same k-point, on the structures that VASP relaxed: the perfect cell's and the defect's at charges of +1, 0 and −1. The elements' energies are our DFT code's too, as the chemical potentials are. The structures, the spins, the orbitals that decide which states count and the relaxation that follows a capture are VASP's. So are r²SCAN's own gap and band edges above, and the energy by which the perfect crystal traps a carrier, which therefore compares only roughly with the energies here.", "At a charge of +1, it has 5 O at 1.77 to 1.98 Å, where Ta had 5 O at 1.85 to 2.02 Å. At a charge of 0, with one unpaired electron and 75% of the atoms' spin on one W, it has 5 O at 1.77 to 1.99 Å, where Ta had 5 O at 1.85 to 2.02 Å. At a charge of −1, with two unpaired electrons and 68% of the atoms' spin on one W, it has 5 O at 1.86 to 2.06 Å, where Ta had 5 O at 1.85 to 2.02 Å.", "Where a closed shell's last filled and first empty orbitals lay close in energy and were at least partly localised, our DFT code relaxed it in r²SCAN both without spin and as a triplet. For the charge of −1, where they lay 0.36 eV apart, the triplet was then relaxed in VASP too, and there it lies 0.14 eV lower than the closed shell, and so takes its place. So the spin at −1 is unsure in r²SCAN. No state with opposed spins and no net moment was sought.", "At a charge of 0 the defect can capture a hole from the valence-band top, which frees 3.74 eV. The energy that the atoms then give to phonons is too sensitive to the small forces that were left on the initial structure, so it isn't given, and nor is what follows from it. Any error in HSE06's gap passes into these energies. Transitions within W's own d or f shells weren't calculated. The hole is taken from its band's edge, though by this method it first traps itself in this crystal, by 0.72 eV, which would lower the zero-phonon line by as much.", "O₂ is taken as no richer than at 1000 K and 1 bar, and all else is at 0 K. With the Fermi level less than 0.03 eV above the valence-band top its energy is below zero, so it would form until it had pushed the Fermi level back.", "Each charge's spin was chosen at a k-point that splits degenerate levels, and in PBEsol unless another came close there or a triplet was run as above, so a higher one may be the true one. Only the nearest neighbours are listed, so longer bonds may be left out. In such a compound of Ta, HSE06's gap may be too wide as well as too narrow, and the levels' depths err with it. The edges' error also passes into the formation energies of charged states, and of those with a shallow or localised carrier.", "The remaining notes are on the crystal's structure and ground state.", "The crystal lies 56 meV per atom above another structure of this formula, one built by analogy with a form of Nb₂O₅, in space group C2/c.", "Another structure of this formula, one from the Materials Project in space group C2/m, lies 42 meV per atom below the crystal."]}, "run_times": {"this_property": ["Our DFT code, r²SCAN single point (21 atoms, 48 k-points): 16 s on 4 vCPUs (AMD EPYC).", "Our DFT code, HSE06 single point with band energies (21 atoms, 3×3×3 k-mesh, bands at 6 k-points): 1.9 min on 16 vCPUs (AMD EPYC).", "Our DFT code, r²SCAN single point with band energies (21 atoms, 75 k-points, bands at 4 k-points): 26 s on 4 vCPUs (AMD EPYC).", "Our DFT code, r²SCAN DFPT Γ-point phonons, permittivity and Born charges with their ground state (21 atoms, 48 k-points, further k-points of its own for the field's response): 69 s on 16 vCPUs (AMD EPYC).", "pydefect, finite-size charge corrections, 16 runs: 2 to 3 s each on 4 vCPUs, summing to 40 s.", "Our DFT code, r²SCAN relaxation of a supercell's atoms, to compare its spins, 2 runs (84 atoms, 1 k-point): 3.2 min (3 steps) and 16 min (spin-polarised, 6 steps) on 4 vCPUs (Intel Xeon).", "Our DFT code, r²SCAN single point, 4 runs (84 atoms, 1 k-point): from 35 s to 60 s (charged cell) on 4 vCPUs (Intel Xeon), summing to 3.0 min.", "Its runs, timed or not, include those on the perfect crystal, and any on an element, but not those behind its hull of competing phases."]}}